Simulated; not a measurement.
{"formula": "Sr4SeS3", "space_group": "C2/m", "property": "point defect", "of": {"defect": "interstitial Se"}, "method": {"name": "DD-RSH-CAM supercell at one k-point, with the atoms held where r²SCAN+rVV10 left them after a search in PBEsol, and corrected for its size", "program": "VASP 6.6.1, with our DFT code for the band gap and the permittivities, and pydefect 0.10.1 for the correction"}, "notes": ["Charges from +2 to −2 were calculated, in a supercell of 48 atoms whose images lie 11.4 Å apart. There, at one mean-value k-point, away from Γ, VASP relaxed 47 defect structures with PBEsol, and then, with r²SCAN+rVV10, the best at each charge that the defect held. A relaxation stops, often at its first step in the second functional, once it is predicted to gain under 4 meV more in the first or 8 meV in the second, and that gain is counted. One that runs out of steps may have up to 50 meV left. The size correction (after Kumagai and Oba) uses a static permittivity of 10.3.", "Each charge's spin was chosen at a k-point that splits degenerate levels, and in PBEsol unless another came close there, so a higher one may be the true one. Only its likeliest places were calculated, so a lower one may have been missed. Only the nearest neighbours are listed, so longer bonds may be left out.", "The remaining notes are on the crystal's structure and ground state.", "The gap in r²SCAN+rVV10 is typically 20 to 30% too narrow, by our tests."], "caution": "Some of these results are doubtful; see the notes after them.", "structure": {"cell": {"a": 14.241, "b": 4.293, "c": 7.44, "beta": 100.04}, "sites": [["Sr", "4i", 0.1255, 0, 0.3804], ["Sr", "4i", 0.3714, 0, 0.129], ["Se", "2a", 0, 0, 0], ["S", "2d", 0, 0.5, 0.5], ["S", "4i", 0.2514, 0, 0.7491]], "relaxed_in": "r²SCAN+rVV10", "starting_structure": "a calculated one from the Materials Project"}, "values": {"host_band_gap_eV": 4.04, "stable_charges": [2, 1, 0, -2], "transition_levels": [{"charges": "+2/+1", "above_valence_band_eV": 0.36, "below_conduction_band_eV": 3.68}, {"charges": "+1/0", "above_valence_band_eV": 0.71, "below_conduction_band_eV": 3.34}, {"charges": "0/-2", "above_valence_band_eV": 3.73, "below_conduction_band_eV": 0.31}]}, "ground_state": {"method": "r²SCAN+rVV10", "program": "our DFT code", "energy_above_hull_meV_per_atom": 5, "magnetic_order": "none"}, "notes_on_the_results": {"notes": ["VASP then ran DD-RSH-CAM on nine of the defect's structures and on the perfect cell, with the atoms held. Those are the states that were stable in r²SCAN or might become so, and the hybrid hasn't tested any other charge. The valence-band top is the perfect cell's highest level, moved by r²SCAN's step from its k-point to the true top, and the gap of 4.0 eV is DD-RSH-CAM's by our DFT code. DD-RSH-CAM's share of exact exchange falls from 100% at short range to 23% at long range, which is the inverse of the crystal's electronic permittivity, and is half way between at 0.4 Å.", "As the Fermi level rises through the gap, the defect's charge goes from +2 to +1, then 0, then −2. (+2/+1) lies 0.36 eV above the valence-band top and 3.68 eV below the conduction-band bottom. (+1/0) lies 0.71 eV above the valence-band top and 3.34 eV below the conduction-band bottom. (0/−2) lies 3.73 eV above the valence-band top and 0.31 eV below the conduction-band bottom. It takes more than one electron at once (negative U), and there the charge −1 lies 0.55 eV higher.", "Counting from the valence-band top, the study from r²SCAN+rVV10's energies, in HSE06's gap of 3.3 eV, has (+2/+1) at 0.01 eV; (+1/0) at 0.38 eV; (0/−2) at 3.14 eV. That puts (+2/+1) 3.27 eV, (+1/0) 2.89 eV and (0/−2) 0.13 eV below HSE06's conduction-band bottom.", "At a charge of −2, it has 6 Sr at 2.90 to 3.30 Å and 1 S at 3.10 Å, and one S atom has moved 2.7 Å away from it. At a charge of 0, it has 6 Sr at 3.03 to 3.11 Å, and one S atom has moved 3.8 Å away from it. At a charge of +1, with one unpaired electron and 65% of the atoms' spin on two S, it has 6 Sr at 3.05 to 3.13 Å and 1 S at 3.54 Å, and one S atom has moved 3.6 Å away from it. At a charge of +2, it has 1 S at 2.41 Å, 2 Se at 2.56 Å and 1 Sr at 2.78 Å, and one Sr atom has moved 0.8 Å away from it.", "At a charge of +1, DD-RSH-CAM leaves a force of 1.1 eV/Å, net of any in the perfect cell, on an atom, so that state might gain up to some tenths of an eV by relaxing.", "Where this defect's charge is −2, an atom has left its site, or a carrier lies some way off, so the defect has no clear centre. The size correction's point charge is then put at whichever of several places, among the defect's parts, makes the correction largest. One point charge describes so extended a defect only roughly, so that energy and its levels are less sure.", "At charges of +2, 0 and −2, 13 of the structures began with this Se exchanged with a nearby S. Low-lying results were relaxed at neighbouring charges too. The promising ones were relaxed with r²SCAN+rVV10 too, and were to count only where they lay over 0.05 eV below the best other structure. In VASP's runs with r²SCAN+rVV10, those led to a lower structure than the rest of the search did, by 0.27 eV at +1, 0.36 eV at 0, 0.32 eV at −1 and 0.73 eV at −2. At +2, +1, 0 and −1 the hybrid was run both on the best of those structures and on the best other one, and took the lower by its own energies. At +1, 0, −1 and −2 this Se has taken the place of one S, and lies 0.04 to 0.42 Å from that site. So the defect is there really Se on S's site, with an interstitial S 2.60 to 3.87 Å away. At +1 that S has 1 S at 2.03 Å. At 0 that S is bonded to one of the host's S, at 2.09 Å. No barrier between the forms was calculated, so a higher one may persist, with other levels. Not every stable charge has that form, and a level between two forms holds only in equilibrium, since the atoms have to change places. At +2 a structure with this Se on S's site and one with it as an ordinary interstitial are about equally low, so which of them the defect takes is uncertain. Once this Se has the site of one S, and that atom lies about 4.7 Å away or more, the two are taken as separate defects, and aren't counted here. Those may together cost less."], "on_the_method": {"known_error": "This sort of defect wasn't checked systematically, but donors' levels deeper than 0.1 eV were 0.4 eV from measured ones on average, and anion vacancies' 0.2 eV."}}, "run_times": {"this_property": ["Our DFT code, r²SCAN DFPT permittivity and Born charges with their ground state (8 atoms, 48 k-points, further k-points of its own for the field's response): 79 s on 4 vCPUs (Intel Xeon Platinum 8488C).", "Our DFT code, RPA@r²SCAN dielectric matrix at one q-point with its ground state (8 atoms, 4 k-points, 934 empty bands, 150 eV screening cutoff): 30 s on 16 vCPUs (Intel Xeon).", "Our DFT code, DD-RSH-CAM single point (8 atoms, 48 k-points): 28 s on 16 vCPUs (AMD EPYC).", "Our DFT code, r²SCAN single point, 2 runs (8 atoms): 8 s (48 k-points) and 12 s (200 k-points) on 4 vCPUs (AMD EPYC).", "Our DFT code, r²SCAN single point with band energies, 3 runs (8 atoms, 48 k-points): from 8 s (bands at 15 k-points) to 19 s (bands at 97 k-points) on 4 vCPUs (AMD EPYC), summing to 37 s.", "Our DFT code, HSE06 single point (8 atoms, 48 k-points): 23 s on 16 vCPUs (AMD EPYC).", "Our DFT code, r²SCAN single point with band energies (8 atoms, 80 k-points, bands at 4 k-points): 8 s on 4 vCPUs (AMD EPYC 9R45).", "Our DFT code, r²SCAN DFPT Γ-point phonons, permittivity and Born charges with their ground state (8 atoms, 48 k-points, further k-points of its own for the field's response): 2.2 min on 4 vCPUs (Intel Xeon Platinum 8488C).", "pydefect, finite-size charge corrections, 46 runs: 1 to 4 s each on 4 vCPUs, summing to 1.8 min.", "Its runs, timed or not, include those on the perfect crystal, and the semilocal search for the defect's structures."]}}